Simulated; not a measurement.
{"formula": "Hf3Pt4Bi2Sb2", "space_group": "I-42m", "property": "Seebeck coefficient against doping and temperature", "of": {"carriers": "electrons"}, "method": {"name": "Boltzmann equation at a constant relaxation time, on HSE06's bands with spin–orbit coupling, as our own script fitted them to its levels and r²SCAN's", "program": "The DFT code and BoltzTraP2 26.3.1", "known_error": "In our tests on 16 doped crystals with gaps under 1 eV in r²SCAN, it missed 66 measured coefficients by 20 μV/K in the median, and nine in ten by under 70."}, "notes": ["BoltzTraP2 interpolated the bands from 251 k-points that symmetry leaves distinct, and misses further points near the edges by about 2 meV.", "In an intermetallic compound of a transition metal, HSE06 can make the gap far too wide.", "Each mass is that of one parabolic band with as many electrons and the same conductivity or Seebeck coefficient. Those are of the electrons alone, and count the undoped crystal's own among them.", "The values without an axis are for grains of all orientations side by side.", "While one sign of carrier conducts, the coefficient depends on how the relaxation time changes with energy, and not on its length. The second set of values has scattering in proportion to the density of states, which in doped crystals missed measurements by more, nearly always falling short, and sometimes had the wrong sign.", "Doping only moves the Fermi level in the static crystal's bands, which is crude at 10²¹ per cm³. Phonon drag and polarons are left out, and whether the crystal can be so doped or so heated isn't calculated.", "The remaining notes are on the crystal's structure and ground state.", "Without spin–orbit coupling, the gap in r²SCAN of a compound of Pb, Bi or Po can be far wider than the real one, as it is in PbTe and Bi₂Te₃."], "caution": "Some of these results are doubtful; see the notes after them.", "structure": {"cell": {"a": 6.406, "c": 12.699}, "sites": [["Hf", "2a", 0, 0, 0], ["Hf", "4d", 0, 0.5, 0.25], ["Pt", "8i", 0.2323, 0.2323, 0.1354], ["Bi", "4c", 0, 0.5, 0], ["Sb", "4e", 0, 0, 0.2668]], "relaxed_in": "r²SCAN", "starting_structure": "a calculated one from the Open Quantum Materials Database"}, "values": {"net_doping_per_cm3": [1e+18, 1e+19, 1e+20, 1e+21], "seebeck_coefficient_microvolt_per_K": {"300 K": [-352, -167, -47, null], "600 K": [-441, -249, -92, null], "900 K": [-309, -305, -142, null]}, "seebeck_coefficient_with_scattering_by_density_of_states_microvolt_per_K": {"300 K": [-302, -123, -17, null], "600 K": [-386, -195, -39, null], "900 K": [-384, -241, -66, null]}, "seebeck_coefficient_by_axis_microvolt_per_K": {"a": {"300 K": [-352, -167, -47, null], "600 K": [-441, -249, -91, null], "900 K": [-316, -302, -137, null]}, "c": {"300 K": [-352, -168, -48, null], "600 K": [-445, -254, -106, null], "900 K": [-238, -335, -199, null]}}, "conductivity_over_relaxation_time_1e18_per_ohm_m_s": {"300 K": [0.11, 1.0, 8.6, null], "600 K": [0.097, 0.95, 8.0, null], "900 K": [0.14, 0.85, 7.1, null]}, "conductivity_over_relaxation_time_by_axis_1e18_per_ohm_m_s": {"a": {"300 K": [0.15, 1.4, 12, null], "600 K": [0.13, 1.3, 11, null], "900 K": [0.2, 1.2, 9.7, null]}, "c": {"300 K": [0.024, 0.24, 2.0, null], "600 K": [0.023, 0.22, 1.9, null], "900 K": [0.039, 0.21, 1.9, null]}}, "undoped_seebeck_coefficient_microvolt_per_K": {"600 K": -176, "900 K": -126}, "undoped_seebeck_coefficient_with_scattering_by_density_of_states_microvolt_per_K": {"600 K": -569, "900 K": -392}, "undoped_seebeck_coefficient_by_axis_microvolt_per_K": {"a": {"600 K": -187, "900 K": -143}, "c": {"600 K": -54, "900 K": 26}}, "undoped_conductivity_over_relaxation_time_1e18_per_ohm_m_s": {"600 K": 0.0058, "900 K": 0.11}, "undoped_conductivity_over_relaxation_time_by_axis_1e18_per_ohm_m_s": {"a": {"600 K": 0.008, "900 K": 0.14}, "c": {"600 K": 0.0015, "900 K": 0.031}}, "undoped_carriers_of_each_sign_per_cm3": {"600 K": 4e+16, "900 K": 8.3e+17}, "fermi_level_above_the_conduction_band_bottom_eV": {"300 K": [-0.04, 0.04, 0.21, null], "600 K": [-0.14, -0.01, 0.19, null], "900 K": [-0.23, -0.08, 0.16, null]}, "conductivity_mass_in_electron_masses": {"300 K": [0.27, 0.27, 0.33, null], "600 K": [0.29, 0.3, 0.35, null], "900 K": [0.33, 0.34, 0.4, null]}, "seebeck_mass_in_electron_masses": {"300 K": [0.33, 0.33, 0.34, null], "600 K": [0.34, 0.34, 0.35, null], "900 K": [0.36, 0.36, 0.41, null]}, "highest_power_factor_over_relaxation_time_1e10_W_per_m_K2_s": {"300 K": 4.6, "600 K": 16, "900 K": 30}, "doping_at_that_power_factor_per_cm3": {"300 K": 7e+20, "600 K": 8e+20, "900 K": 9e+20}, "seebeck_coefficient_at_that_power_factor_microvolt_per_K": {"300 K": -41, "600 K": -71, "900 K": -93}, "with_a_coefficient_of_at_least_100_microvolt_per_K": {"highest_power_factor_over_relaxation_time_1e10_W_per_m_K2_s": {"300 K": 3.0, "600 K": 7.6, "900 K": 18}, "doping_at_that_power_factor_per_cm3": {"300 K": 2e+19, "600 K": 4e+19, "900 K": 4e+20}, "seebeck_coefficient_at_that_power_factor_microvolt_per_K": {"300 K": -138, "600 K": -146, "900 K": -100}}, "gap_of_these_bands_eV": 0.71}, "ground_state": {"method": "r²SCAN", "program": "dft", "energy_above_hull_meV_per_atom": 21, "magnetic_order": "none"}, "notes_on_the_results": {"notes": ["The bands are r²SCAN's, corrected by a fit to HSE06's own levels at 35 k-points. Near the edges the fit misses a point that is left out of it by about 5 meV, on average.", "The bands have a gap of 0.71 eV, against a gap of 0.54 eV in r²SCAN with spin–orbit coupling.", "Within 0.3 eV of their bottom, the conduction bands have minima at the zone-boundary point k = (0, 0, 1) (one valley). Here k is in the reciprocal axes of the conventional cell. Valleys with a barrier of under 15 meV between them count as one.", "The undoped crystal's own electrons and holes change the coefficient by 10 μV/K or more up to 10¹⁸ per cm³ at 900 K, and the second set's often at heavier doping and lower temperature too. Those values hang on the gap, and on giving electrons and holes the same relaxation time.", "The undoped values hang on the gap, and the coefficient above all on the assumption that electrons and holes have the same relaxation time. At 600 K they hold only for a perfect crystal, since a real one's defects can outnumber so few carriers. At 300 K the gap is too wide for the sums to give them.", "A null Seebeck coefficient at one doping is where the Fermi level would lie over 0.5 eV beyond the gap, which wasn't calculated.", "The highest power factor is sought among the dopings of 10¹⁷ to 10²¹ per cm³ that give the coefficient the carriers' own sign, and leave the Fermi level within 0.5 eV of the gap. At 300, 600 and 900 K it is still rising at one of those limits. At 300, 600 and 900 K its coefficient is under 100 μV/K in size, so the carriers' own conduction of heat would leave a poor thermoelectric."]}, "run_times": {"this_property": ["r²SCAN+SOC single point with band energies, 8 runs (11 atoms, 75 k-points): from 11 s (bands at 5 k-points) to 83 s (bands at 70 k-points) on 16 vCPUs, summing to 6.5 min.", "Gaussian-process model of a hybrid's correction to the bands, 3 runs: 2 to 3 s each on 4 vCPUs (AMD EPYC), summing to 8 s.", "HSE06+SOC single point with band energies, 4 runs (11 atoms, 16 k-points, light settings): from 1.9 min (bands at 6 k-points) to 8.5 min (bands at 9 k-points) on 32 vCPUs (Intel Xeon), summing to 15 min.", "BoltzTraP2, band interpolation and Boltzmann transport (11 atoms, 20 bands, 251 irreducible k-points): 16 s on 4 vCPUs (AMD EPYC).", "BoltzTraP2, band interpolation and search for valleys (11 atoms, 20 bands, 251 irreducible k-points): 11 s on 4 vCPUs (AMD EPYC).", "Together these used 9.9 vCPU-hours."]}}